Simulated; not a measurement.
{"formula": "VFeRuGa", "space_group": "F-43m", "property": "magnetic moments under pressure", "method": {"name": "r²SCAN, from cells of slightly less and more volume with the shape and atoms relaxed, at 0 K", "program": "dft", "known_error": "In our tests of r²SCAN on three strongly magnetic metals, the net moment's fall with pressure was within 12% of the measured one in two of them, but three times too small in YFe₂, and in 29 crystals whose d ln m/d ln V was 1 or more, another meta-GGA found no magnetic order in half, and typically differed by a factor of two in the rest."}, "notes": ["The remaining notes are on the crystal's structure and ground state.", "r²SCAN puts the magnetic metals Cr, Fe and Co too low in energy beside many of their compounds, so one that has been made can seem unstable, most of all where that element is among its competing phases."], "caution": "The crystal's structure or ground state is in some doubt; see the notes after the results.", "structure": {"cell": {"a": 5.853}, "sites": [["V", "4a", 0, 0, 0], ["Fe", "4c", 0.25, 0.25, 0.25], ["Ru", "4d", 0.75, 0.75, 0.75], ["Ga", "4b", 0.5, 0.5, 0.5]], "relaxed_in": "r²SCAN", "starting_structure": "a calculated one from the Open Quantum Materials Database"}, "values": {"log_moment_slope_with_log_volume": 13.8, "hydrostatic_bulk_modulus_GPa": 193}, "ground_state": {"method": "r²SCAN", "program": "dft", "energy_above_hull_meV_per_atom": 57, "magnetic_order": "antiferromagnetic"}, "notes_on_the_results": {"notes": ["With 2% less and more volume (steps of 0.02 in ln V), and the shape and atoms relaxed, in the same magnetic order, the pressure changes by +4.12 and −3.60 GPa, which is a bulk modulus of 193 GPa.", "The integral of the spin density's size, which is 0.36 μB per atom, changes by −28.98% when squeezed and by +26.31% when stretched, so d ln m/d ln V is 13.82.", "The remaining notes are on the crystal's structure and ground state.", "Only some starts reach its moments, and DFT often gives such a metal moments that the real one lacks, so this one's may not be real."]}, "run_times": {"this_property": ["r²SCAN relaxation in a fixed cell, 6 runs (8 atoms, 864 k-points, spin-polarised): from 18 s to 39 s (both of those: 1 step) on 16 vCPUs, summing to 2.9 min."]}}